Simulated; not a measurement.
{"formula": "Ba4CaAg", "space_group": "P4/mmm", "property": "orbital make-up of the electronic states", "method": {"name": "r²SCAN, with Löwdin's projections of the states", "program": "our DFT code", "known_error": "In our tests on 61 crystals, our DFT code and VASP agreed within 0.05 eV on a centre and 1 point on a share nine times in ten, but another choice of orbitals often changes a share by 10 to 60% of itself, and typically moves a centre by 0.1 eV, or by 0.3 for an early metal's d and 0.7 for a metal's p."}, "notes": ["Our DFT code projects the states on free atoms' orbitals, made orthogonal by Löwdin's method, and our own script averages over energy, so counts and shares are approximate.", "A shell's centre is the mean energy of the middle 80% of its filled states, over all its element's atoms, and its marks are the means around their 10% and 90% points. Its count includes its share of the bonds, so a formally empty shell has one too.", "Energies are from the Fermi level, and states are counted down to −12 eV, or −17 for Ba 5p. A shell may have gaps between its marks, so its centre is a mean and needn't be a level. Weight in a distant band can pull a mark far out, and the centre too.", "Densities of states are of both spins, and are converged to about 5%, except beside narrow peaks and in dips. Those at the Fermi level are averaged over about 0.1 eV, so beside a steep edge they take in its tail.", "The rest of the states lies in shells that aren't named, such as most elements' outer s, or in no orbital, as between the atoms. Most metals' empty p shells aren't projected on, so their neighbours' counts and shares take in part of that weight.", "The empty d shells of Ba and Ca are projected on for the shares, and not for the counts.", "The d shells of Ba and Ca are wide enough to take in part of the neighbours' states, so their weight at the Fermi level can be too high.", "These states are calculated without spin–orbit coupling, which would split Ba 5p."], "values": {"filled_shells": {"Ba 5p": {"electrons_per_atom": 6.0, "centre_eV": -14.62, "lower_mark_eV": -14.9, "upper_mark_eV": -14.3}, "Ag 4d": {"electrons_per_atom": 9.9, "centre_eV": -4.82, "lower_mark_eV": -4.9, "upper_mark_eV": -4.7}}, "states_at_the_fermi_level_per_eV_per_atom": 0.55, "mean_states_per_eV_per_atom_in_ranges_from_the_fermi_level": {"−1.5 to 0 eV": 0.82, "−0.3 to 0 eV": 0.52, "0 to 0.3 eV": 0.71, "0 to 1.5 eV": 1.52}, "shares_at_the_fermi_level_percent": {"Ba 5d": 72, "Ca 3d": 8, "Ag 4d": 1, "the rest": 19}, "states_at_the_fermi_level_per_eV_per_atom_of_its_element": {"Ba 5d": 0.6, "Ca 3d": 0.28, "Ag 4d": 0.018}}, "structure": {"cell": {"a": 4.141, "c": 17.815}, "sites": [["Ba", "2g", 0, 0, 0.3904], ["Ba", "2h", 0.5, 0.5, 0.1806], ["Ca", "1a", 0, 0, 0], ["Ag", "1d", 0.5, 0.5, 0.5]], "relaxed_in": "r²SCAN", "starting_structure": "a calculated one from the Alexandria database"}, "ground_state": {"method": "r²SCAN", "program": "our DFT code", "energy_above_hull_meV_per_atom": null, "magnetic_order": "antiferromagnetic"}, "notes_on_the_results": {"notes": ["Within 1.5 eV of the Fermi level the density of states, per eV and atom and averaged over about 0.1 eV, is highest (1.95) at +0.45 eV. Within 1.5 eV of the Fermi level it is lowest (0.35) at the lower end of that range.", "The remaining notes are on the crystal's structure and ground state.", "Each spin is spread over several atoms or lies between them. The spin density's absolute value adds up to 2.51 μB per formula unit, and the moments within atomic spheres, without their signs, to 0.11. The state that counts as parallel spins has a net moment of 0.35 μB per formula unit, though part of that state's own spin density is opposed, so that its absolute value adds up to 2.18. DFT often gives a metal weak moments that the real one lacks, so this one's may not be real."]}, "run_times": {"this_property": ["Our DFT code, r²SCAN single point with density of states, 2 runs (6 atoms, 243 k-points, 1,024-point k-mesh for the density of states, spin-polarised): 9.0 to 10 min each on 4 vCPUs (Intel Xeon).", "Our DFT code, r²SCAN single point with density of states, 2 runs (6 atoms, 243 k-points, 1,024-point k-mesh for the density of states, spin-polarised): 91 s to 3.5 min each on 16 vCPUs (Intel Xeon).", "Together these used 2.6 vCPU-hours.", "Of these, the runs added for the analysis of the shells (methods run: r²SCAN) used 98 vCPU-minutes.", "Of these, the runs added for the analysis of the Fermi level (methods run: r²SCAN) used 60 vCPU-minutes.", "A calculation may also rest on runs that weren't added for it."]}}